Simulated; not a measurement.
{"title": "GeH₂(g) + H* → GeH₃*, at a surface Ge atom next to Si on H-covered Si(001)-2×1", "sort": "insertion in a surface bond", "process": "epitaxy on Si from the vapour, or its doping, pretreatment or contamination", "equation": "GeH₂(g) + H* → GeH₃*", "surface": "H-covered Si(001)-2×1: rows of dimers, eight to a cell. Each dangling bond bears H. The site is the two atoms of one dimer (Ge and Si), which each bear H. The step takes place at the first of those two atoms. In the equation, * marks a group on the surface.", "molecules": ["germylene"], "series": [{"series": "insertion in a surface bond, as the reaction changes (crystal: Si; face: (001)-2×1; cover of the other sites: H; at a surface Ge atom next to Si)", "what_changes": "the reaction", "here": "GeH₂(g) + H* → GeH₃*"}, {"series": "insertion in a surface bond, as the site's atoms change (reaction: GeH₂(g) + H* → GeH₃*; crystal: Si; face: (001)-2×1; cover of the other sites: H)", "what_changes": "the site's atoms", "here": "at a surface Ge atom next to Si"}], "method": {"slab": "The slab has 7 atomic layers, and was built at the bulk's r²SCAN+rVV10 lattice constants. Its lowest two layers are held, as is the underside's ending of H. The top's reconstruction and cover were chosen, and weren't tested against others. For this record DFT relaxed all but the 64 held atoms of the slab's 160 (GeSi₁₁₁H₄₈), in a periodic cell of 15.37 by 15.37 Å at 90° (2.36 nm²) that is 25 Å high.", "dft": "Plane-wave PAW DFT in our DFT code, with a cutoff of 510 eV (around which the plane waves fade out), the single k-point (0.25, 0.25), Gaussian smearing of 0.02 eV and a dipole correction. Each gas is one molecule in a box, at the same cutoff. Structures were converged on r²SCAN+rVV10's own forces, to 0.03 eV/Å unless a doubt says otherwise, by our optimiser, in which a learned potential only chooses the next point. Each energy is then a single point with a search for lower electronic states, magnetic ones included. The values in HSE06-D3(BJ), rev-vdW-DF2, RPBE and ωB97M-V are such single points on r²SCAN+rVV10's structures, and not those methods' own minima or saddles. RPBE has no dispersion term, so can put a state that dispersion binds, as it does a large adsorbed molecule, far too high.", "search": "Paths were searched with the potential PET-MAD (PET-MAD-S 1.6, learned from r²SCAN without spin), with D3(BJ) added. From 1 choice of reacting atoms it relaxed 107 poses with the bonds half made, tried to climb from 13 of them to saddles, and drove the bonds from 10 other starts, and found 18 paths, repeats included. 3 of the lowest paths were then tried in DFT. The record gives one that runs downhill from the gas if there is one, and otherwise the lowest, preferring those without side reactions. Each saddle has a negative curvature in DFT, and was followed down on both sides. A lower path, or another reaction altogether, may exist. Any barrier between the gas and the path's start wasn't searched for in DFT.", "clusters": "A value “on a cluster” is the slab's in ωB97M-V, plus the named method's less ωB97M-V's on H12Ge2Si3, which is cut from each structure around the reacting atoms, with H on its 8 cut bonds. A gas is its own cluster. Those runs are our DFT code's, all-electron and scalar-relativistic, with the functionals in x2c-TZVPPall with added diffuse functions, and with no counterpoise correction. CCSD(T) is on restricted Hartree–Fock orbitals, with a frozen core and frozen natural orbitals, in x2c-TZVPPall, and MP2 adds the step to x2c-QZVPPall with diffuse functions, without extrapolating. Whatever the cluster leaves out, such as most of a molecule's binding by dispersion, stays the hybrid's. As a test of the cut, the change from r²SCAN+rVV10 to ωB97M-V in the barrier differs by 0.04 eV between cluster and slab, or 29% of that value.", "zero_point_terms": "They are harmonic, from the vibrations of 9 atoms at and around the reacting bonds, with all the others held. Each is for r²SCAN+rVV10's own states, and needn't suit a method whose value is between others.", "warnings": "The optimiser's points go through the program's interface for dynamics, which can warn of a trajectory's energy whenever the search jumps to an unrelated structure. A real change of electronic state at a given structure shows against its single point, and is then listed as a doubt."}, "known_errors": ["This sort of step hasn't been checked against measurements. Where 17 of our saddles' energies from the gas were set against experiments, mostly for small molecules on silicon and metals, r²SCAN+rVV10 was off by 0.38 eV on average (70% of their mean size), and too low in 16. On the same structures the error was 0.30 eV (55%) in rev-vdW-DF2, 0.28 eV (51%) in RPBE.", "In 94 random steps of this kind, a second search with two to four times the tries found a path more than 0.1 eV lower, or one with no barrier, in 6, where barriers averaged 1.0 eV. Six slower ones hadn't ended, and neither search can find a mechanism that wasn't among its routes.", "On our structures, mostly of non-metals, VASP's single points repeated 133 of r²SCAN+rVV10's barriers to 0.008 eV on average (1% of their mean size), and 159 reaction energies to 0.012 eV (1%). A finer k-mesh moved such values by under 0.01 eV on average (under 1%), and by 0.17 eV at most.", "Energies are electronic ones, extrapolated to no smearing, with no zero-point, thermal or entropy terms and no spin–orbit coupling. They hold for this slab and coverage, and the slab's size wasn't varied for this case."], "reacting_bonds": {"site_and_mechanism": "the Ge atom enters the Ge–H bond", "bonds_to_form": ["Ge161–Ge11", "Ge161–H159"], "bonds_to_break": ["Ge11–H159"]}, "outcome": "One saddle was found on the path.", "values": [{"quantity": "barrier", "definition": "The energy of the saddle less that of the path's start.", "eV": {"r²SCAN+rVV10": 0.15, "CCSD(T) on a cluster": 0.29, "HSE06-D3(BJ)": 0.24, "rev-vdW-DF2": 0.16, "RPBE": 0.0, "ωB97M-V": 0.41}, "agreement": "The slab's 4 methods with dispersion span 0.26 eV, or 173% of r²SCAN+rVV10's value.", "zero_point_term_to_add_eV": {"r²SCAN+rVV10": -0.03}}, {"quantity": "saddle's energy from the gas", "definition": "The energy of the saddle less that of the reactants apart. It's negative where the saddle lies below the gas's level.", "eV": {"r²SCAN+rVV10": -0.92, "CCSD(T) on a cluster": -0.6, "HSE06-D3(BJ)": -0.89, "rev-vdW-DF2": -0.83, "RPBE": -0.39, "ωB97M-V": -0.47}, "agreement": "The slab's 4 methods with dispersion agree on the sign, and span 0.45 eV, or 49% of r²SCAN+rVV10's value. RPBE, without dispersion, has the same sign as r²SCAN+rVV10.", "zero_point_term_to_add_eV": {"r²SCAN+rVV10": 0.06}}, {"quantity": "reverse barrier", "definition": "The energy of the saddle less that of the path's end.", "eV": {"r²SCAN+rVV10": 1.47, "CCSD(T) on a cluster": 1.63, "HSE06-D3(BJ)": 1.53, "rev-vdW-DF2": 1.29, "RPBE": 1.39, "ωB97M-V": 1.67}, "agreement": "The slab's 4 methods with dispersion span 0.38 eV, or 26% of r²SCAN+rVV10's value.", "zero_point_term_to_add_eV": {"r²SCAN+rVV10": -0.08}}, {"quantity": "adsorption energy", "definition": "The energy of the path's start less that of the reactants apart. It's negative where the gas binds, before it reacts. Only places near the reacting sites were searched.", "eV": {"r²SCAN+rVV10": -1.07, "CCSD(T) on a cluster": -0.89, "HSE06-D3(BJ)": -1.13, "rev-vdW-DF2": -0.99, "RPBE": -0.39, "ωB97M-V": -0.88}, "agreement": "The slab's 4 methods with dispersion agree on the sign, and span 0.25 eV, or 23% of r²SCAN+rVV10's value. RPBE, without dispersion, has the same sign as r²SCAN+rVV10.", "zero_point_term_to_add_eV": {"r²SCAN+rVV10": 0.09}}, {"quantity": "reaction energy", "definition": "The energy of the path's end less that of the reactants apart. It's negative where the step releases energy. The product is the minimum in which this path ends, and may not be the lowest.", "eV": {"r²SCAN+rVV10": -2.39, "CCSD(T) on a cluster": -2.23, "HSE06-D3(BJ)": -2.42, "rev-vdW-DF2": -2.12, "RPBE": -1.78, "ωB97M-V": -2.14}, "agreement": "The slab's 4 methods with dispersion agree on the sign, and span 0.30 eV, or 13% of r²SCAN+rVV10's value. RPBE, without dispersion, has the same sign as r²SCAN+rVV10.", "zero_point_term_to_add_eV": {"r²SCAN+rVV10": 0.14}}], "rate_constants": {"about": "log₁₀ of rates in s⁻¹ over one saddle at one site, by harmonic transition-state theory. Each takes its method's energies, and r²SCAN+rVV10's quantum vibrations of the atoms that the zero-point terms cover, with those under 50 cm⁻¹ raised to that. The spread is that of the methods with dispersion. It isn't the whole error, since tunnelling, other paths, anharmonic motion and the other atoms' entropy are left out. None is given where a barrier is too low for the theory, or from a molecule that the method binds by under 3kT. They haven't been checked against measurements, and aren't rates of growth or etching.", "tables": [{"of": "From the path's start over the saddle. The molecule can desorb instead, so this doesn't rank gases by how readily they react.", "rates": [{"celsius": 400, "log10_per_second": {"r²SCAN+rVV10": null, "CCSD(T) on a cluster": 11.6, "HSE06-D3(BJ)": 11.9, "rev-vdW-DF2": null, "RPBE": null, "ωB97M-V": 10.7}}, {"celsius": 600, "log10_per_second": {"r²SCAN+rVV10": null, "CCSD(T) on a cluster": 12.1, "HSE06-D3(BJ)": null, "rev-vdW-DF2": null, "RPBE": null, "ωB97M-V": 11.4}}, {"celsius": 800, "log10_per_second": {"r²SCAN+rVV10": null, "CCSD(T) on a cluster": 12.4, "HSE06-D3(BJ)": null, "rev-vdW-DF2": null, "RPBE": null, "ωB97M-V": 11.9}}, {"celsius": 1000, "log10_per_second": {"r²SCAN+rVV10": null, "CCSD(T) on a cluster": null, "HSE06-D3(BJ)": null, "rev-vdW-DF2": null, "RPBE": null, "ωB97M-V": 12.2}}]}, {"of": "Backwards from the path's end over the saddle.", "rates": [{"celsius": 400, "log10_per_second": {"r²SCAN+rVV10": 2.9, "CCSD(T) on a cluster": 1.7, "HSE06-D3(BJ)": 2.4, "rev-vdW-DF2": 4.2, "RPBE": 3.4, "ωB97M-V": 1.3}, "spread_in_decades": 2.9}, {"celsius": 600, "log10_per_second": {"r²SCAN+rVV10": 5.3, "CCSD(T) on a cluster": 4.4, "HSE06-D3(BJ)": 4.9, "rev-vdW-DF2": 6.3, "RPBE": 5.7, "ωB97M-V": 4.1}, "spread_in_decades": 2.2}, {"celsius": 800, "log10_per_second": {"r²SCAN+rVV10": 6.9, "CCSD(T) on a cluster": 6.1, "HSE06-D3(BJ)": 6.5, "rev-vdW-DF2": 7.7, "RPBE": 7.2, "ωB97M-V": 5.9}, "spread_in_decades": 1.8}, {"celsius": 1000, "log10_per_second": {"r²SCAN+rVV10": 7.9, "CCSD(T) on a cluster": 7.3, "HSE06-D3(BJ)": 7.7, "rev-vdW-DF2": 8.6, "RPBE": 8.2, "ωB97M-V": 7.1}, "spread_in_decades": 1.5}]}]}, "states": {"about": "All of these are r²SCAN+rVV10's, unless a key names another method. An atom's number is its place in the cell, and a bonded neighbour is any atom within about 1.3 times the sum of the covalent radii, which at a saddle can be a mere contact. Energies count from the surface before the step, with any arriving gas far away. An imaginary wavenumber is from DFT's curvature along a direction that the optimiser's model gave, so its size is a lower limit. Stiff vibrations are the harmonic ones above 1300 cm⁻¹, of the atoms around the reacting bonds alone. Bader's charges are left out where their basins were doubtful, and on a slab with covalent bonds between like atoms, where their signs can mislead. Löwdin's are on another scale, and are too positive by the electrons that their orbitals miss, as their mean shows. A slab's gap and edges are those of the whole thin slab at its k-points, surface states and underside included, so they aren't the material's own. Those points omit Γ, so they can overstate even the slab's gap, and serve only to compare states. Where a molecule has no bound empty level, its LUMO is a state of its box. The dipole is the whole cell's, and is positive where its positive end is on top.", "in_order": [{"state": "the surface before the step", "is": "a minimum", "lengths_Å": {"Ge11–H159": 1.54}, "stiff_vibrations_per_cm": [2064, 2160], "bonded_neighbours_Å": {"Ge11": "H159 1.54, Si23 2.39, Si27 2.39, Si12 2.45", "H159": "Ge11 1.54"}, "loewdin_charges_e": {"Ge11": 0.03, "H159": -0.01, "mean of all atoms": 0.04}, "gap_eV": {"r²SCAN+rVV10": 1.98, "HSE06-D3(BJ)": 2.44}, "band_edges_from_the_vacuum_eV": {"r²SCAN+rVV10": {"highest_filled": -5.37, "lowest_empty": -3.39}, "HSE06-D3(BJ)": {"highest_filled": -5.62, "lowest_empty": -3.18}}, "dipole_e_Å": 0.21}, {"state": "the arriving gas", "is": "a molecule of GeH₂", "stiff_vibrations_per_cm": [1905, 1916], "bonded_neighbours_Å": {"Ge161": "H162 1.59, H163 1.59"}, "loewdin_charges_e": {"Ge161": 0.25, "mean of all atoms": 0.04}, "homo_lumo_gap_eV": {"r²SCAN+rVV10": 2.47, "HSE06-D3(BJ)": 3.18}}, {"state": "the path's start", "is": "a minimum", "energy_eV": -1.07, "lengths_Å": {"Ge161–Ge11": 3.01, "Ge161–H159": 1.78, "Ge11–H159": 1.68}, "stiff_vibrations_per_cm": [1334, 1868, 1876, 2165], "bonded_neighbours_Å": {"Ge11": "H159 1.68, Si23 2.38, Si27 2.38, Si12 2.45, Ge161 3.01", "H159": "Ge11 1.68, Ge161 1.78", "Ge161": "H163 1.59, H162 1.59, H159 1.78, Ge11 3.01"}, "loewdin_charges_e": {"Ge11": 0.13, "H159": -0.03, "Ge161": 0.07, "mean of all atoms": 0.04}, "gap_eV": {"r²SCAN+rVV10": 1.93, "HSE06-D3(BJ)": 2.38}, "dipole_e_Å": 0.07}, {"state": "the saddle", "is": "a saddle", "energy_eV": -0.92, "lengths_Å": {"Ge161–Ge11": 2.77, "Ge161–H159": 1.57, "Ge11–H159": 2.14}, "angles_deg": {"H159–Ge11–Ge161": 34, "Ge11–H159–Ge161": 95}, "imaginary_wavenumber_per_cm": 479, "stiff_vibrations_per_cm": [1952, 2043, 2067, 2154], "bonded_neighbours_Å": {"Ge11": "Si27 2.39, Si23 2.39, Si12 2.46, Ge161 2.77", "H159": "Ge161 1.57", "Ge161": "H163 1.54, H162 1.54, H159 1.57, Ge11 2.77"}, "loewdin_charges_e": {"Ge11": 0.07, "H159": 0.01, "Ge161": 0.07, "mean of all atoms": 0.04}, "gap_eV": {"r²SCAN+rVV10": 1.95, "HSE06-D3(BJ)": 2.39}, "dipole_e_Å": 0.16}, {"state": "the path's end", "is": "a minimum", "energy_eV": -2.39, "lengths_Å": {"Ge161–Ge11": 2.42, "Ge161–H159": 1.53, "Ge11–H159": 3.3}, "stiff_vibrations_per_cm": [2117, 2133, 2137, 2157], "bonded_neighbours_Å": {"Ge11": "Si27 2.40, Si23 2.40, Si12 2.45, Ge161 2.42", "H159": "Ge161 1.53", "Ge161": "H159 1.53, H162 1.53, H163 1.53, Ge11 2.42"}, "loewdin_charges_e": {"Ge11": -0.07, "H159": -0.03, "Ge161": 0.28, "mean of all atoms": 0.04}, "gap_eV": {"r²SCAN+rVV10": 1.98, "HSE06-D3(BJ)": 2.43}, "dipole_e_Å": 0.22}]}, "structures": {"about": "Positions in Å of the reacting groups and the atoms that hold them, with the vacuum along +z. The slab is periodic in its plane, so two bonded atoms may be printed a cell apart. The minima and saddles are r²SCAN+rVV10's.", "the path's start": "Ge11 8.41 7.69 14.92; Si12 10.86 7.69 14.99; Si23 7.79 5.72 13.74; Si27 7.79 9.65 13.73; H159 7.95 7.68 16.53; Ge161 6.23 7.68 16.99; H162 5.90 6.52 15.96; H163 5.90 8.82 15.93", "the saddle": "Ge11 8.36 7.69 15.00; Si12 10.82 7.69 15.00; Si23 7.79 5.73 13.74; Si27 7.79 9.64 13.74; H159 8.49 7.81 17.13; Ge161 6.95 7.71 17.38; H162 6.50 6.40 16.71; H163 6.31 8.85 16.57", "the path's end": "Ge11 8.38 7.69 15.03; Si12 10.83 7.69 15.00; Si23 7.79 5.75 13.76; Si27 7.80 9.63 13.75; H159 8.43 7.93 18.32; Ge161 7.38 7.72 17.24; H162 6.65 6.41 17.50; H163 6.37 8.87 17.31"}, "run_times": ["relaxations with the learned potential PET-MAD and D3(BJ) (160 atoms): 20 s on 8 vCPUs (Intel Xeon).", "search for the step's paths with the learned potential PET-MAD and D3(BJ) (163 atoms): 1,457 s on 16 vCPUs (AMD EPYC).", "r²SCAN+rVV10 relaxation in our DFT code, with the learned potential PET-MAD choosing the steps, 4 runs (160 to 163 atoms): 55 to 115 s each on 16 vCPUs (AMD EPYC).", "r²SCAN+rVV10 single point in our DFT code, with a search for lower electronic states, 7 runs (160 to 163 atoms): 144 to 196 s each on 16 vCPUs (AMD EPYC, Intel Xeon).", "r²SCAN+rVV10 relaxation of a molecule in our DFT code, with the learned potential PET-MAD choosing the steps (3 atoms): 18 s on 8 vCPUs (AMD EPYC).", "r²SCAN+rVV10 single point of a molecule in our DFT code, with a search for lower electronic states (3 atoms): 21 s on 8 vCPUs (AMD EPYC).", "r²SCAN+rVV10 search for saddles and their ends in our DFT code, with the learned potential PET-MAD choosing the steps (163 atoms): 915 s on 16 vCPUs (AMD EPYC).", "rev-vdW-DF2 single point of a molecule in our DFT code, with a search for lower electronic states (3 atoms): 18 s on 8 vCPUs (AMD EPYC).", "RPBE single point of a molecule in our DFT code, with a search for lower electronic states (3 atoms): 14 s on 8 vCPUs (AMD EPYC).", "HSE06-D3(BJ) single point of a molecule in our DFT code, with a search for lower electronic states (3 atoms): 18 s on 8 vCPUs (AMD EPYC).", "ωB97M-V single point of a molecule in our DFT code, with a search for lower electronic states (3 atoms): 42 s on 8 vCPUs (AMD EPYC).", "rev-vdW-DF2 single point in our DFT code, with a search for lower electronic states (160 atoms): 77 s on 16 vCPUs (AMD EPYC).", "RPBE single point in our DFT code, with a search for lower electronic states (160 atoms): 61 s on 16 vCPUs (AMD EPYC).", "HSE06-D3(BJ) single point in our DFT code, with a search for lower electronic states (160 atoms): 28 s on one H200.", "ωB97M-V single point in our DFT code, with a search for lower electronic states (160 atoms): 63 s on one H200.", "rev-vdW-DF2 single points on 3 structures in our DFT code, with a search for lower electronic states (163 atoms): 453 s on 16 vCPUs (Intel Xeon).", "RPBE single points on 3 structures in our DFT code, with a search for lower electronic states (163 atoms): 268 s on 16 vCPUs (AMD EPYC).", "HSE06-D3(BJ) single points on 3 structures in our DFT code, with a search for lower electronic states (163 atoms): 69 s on one H200.", "ωB97M-V single points on 3 structures in our DFT code, with a search for lower electronic states (163 atoms): 202 s on one H200.", "r²SCAN+rVV10 force constants by finite differences in our DFT code, 4 runs (160 to 163 atoms): 520 to 1,107 s each on 16 vCPUs (AMD EPYC).", "r²SCAN+rVV10 force constants by finite differences in our DFT code (3 atoms): 59 s on 8 vCPUs (Intel Xeon).", "single points of a molecule or a capped cluster in HSE06-D3(BJ), ωB97M-V, r²SCAN+rVV10, in a triple-zeta basis, in our DFT code, 5 runs (3 to 17 atoms): 6 to 19 s each on 8 vCPUs (AMD EPYC, Intel Xeon).", "CCSD(T) of a molecule or a capped cluster in a triple-zeta basis, with MP2 in a quadruple-zeta one, in our DFT code, 2 runs (3 to 14 atoms): 8 to 51 s each on 8 vCPUs (AMD EPYC, Intel Xeon).", "CCSD(T) of a molecule or a capped cluster in a triple-zeta basis, with MP2 in a quadruple-zeta one, in our DFT code, 3 runs (17 atoms): 62 to 246 s each on 16 vCPUs (AMD EPYC, Intel Xeon)."]}